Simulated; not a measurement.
{"formula": "Ti3Nb2In2", "space_group": "C2/m", "property": "orbital make-up of the electronic states", "method": {"name": "r²SCAN, with Löwdin's projections of the states", "program": "our DFT code", "known_error": "In our tests on 61 crystals, our DFT code and VASP agreed within 0.05 eV on a centre and 1 point on a share nine times in ten, but another choice of orbitals often changes a share by 10 to 60% of itself, and typically moves a centre by 0.1 eV, or by 0.3 for an early metal's d and 0.7 for a metal's p."}, "notes": ["Our DFT code projects the states on free atoms' orbitals, made orthogonal by Löwdin's method, and our own script averages over energy, so counts and shares are approximate.", "A shell's centre is the mean energy of the middle 80% of its filled states, over all its element's atoms, and its marks are the means around their 10% and 90% points. Its count includes its share of the bonds, so a formally empty shell has one too.", "Energies are from the Fermi level, and states are counted down to −17 eV. A shell may have gaps between its marks, so its centre is a mean and needn't be a level. Weight in a distant band can pull a mark far out, and the centre too.", "Densities of states are of both spins, and are converged to about 5%, except beside narrow peaks and in dips. Those at the Fermi level are averaged over about 0.1 eV, so beside a steep edge they take in its tail.", "The rest of the states lies in shells that aren't named, such as most elements' outer s, or in no orbital, as between the atoms. Most metals' empty p shells aren't projected on, so their neighbours' counts and shares take in part of that weight.", "These states are calculated without spin–orbit coupling, which would split In 5p.", "The remaining notes are on the crystal's structure and ground state.", "r²SCAN can give a metal moments that are too large, or that the real one lacks, and can choose the wrong order."], "values": {"filled_shells": {"Ti 3d": {"electrons_per_atom": 2.8, "centre_eV": -1.27, "lower_mark_eV": -3.3, "upper_mark_eV": -0.3}, "Nb 4d": {"electrons_per_atom": 4.4, "centre_eV": -1.63, "lower_mark_eV": -3.7, "upper_mark_eV": -0.5}, "In 5s": {"electrons_per_atom": 1.1, "centre_eV": -6.24, "lower_mark_eV": -7.9, "upper_mark_eV": -3.0}, "In 5p": {"electrons_per_atom": 2.5, "centre_eV": -2.52, "lower_mark_eV": -5.2, "upper_mark_eV": -0.6}}, "states_at_the_fermi_level_per_eV_per_atom": 0.59, "mean_states_per_eV_per_atom_in_ranges_from_the_fermi_level": {"−1.5 to 0 eV": 1.17, "−0.3 to 0 eV": 0.82, "0 to 0.3 eV": 0.79, "0 to 1.5 eV": 0.94}, "shares_at_the_fermi_level_percent": {"Ti 3d": 54, "Nb 4d": 27, "In 5p": 11, "In 5s": 1, "the rest": 7}, "states_at_the_fermi_level_per_eV_per_atom_of_its_element": {"Ti 3d": 0.73, "Nb 4d": 0.56, "In 5s": 0.017, "In 5p": 0.23}}, "structure": {"cell": {"a": 10.157, "b": 3.645, "c": 7.064, "beta": 97.47}, "sites": [["Ti", "2a", 0, 0, 0], ["Ti", "4i", 0.151, 0, 0.4204], ["Nb", "4i", 0.2899, 0, 0.8645], ["In", "4i", 0.4268, 0, 0.2857]], "relaxed_in": "r²SCAN", "starting_structure": "a calculated one from the Alexandria database"}, "ground_state": {"method": "r²SCAN", "program": "our DFT code", "energy_above_hull_meV_per_atom": 51, "magnetic_order": "ferromagnetic"}, "notes_on_the_results": {"notes": ["Within 1.5 eV of the Fermi level the density of states, per eV and atom and averaged over about 0.1 eV, is highest (1.60) at −1.25 eV. It stays above half of that from −1.78 to −0.12 eV, which reaches beyond those 1.5 eV. Within 1.5 eV of the Fermi level it is lowest (0.59) at the Fermi level."]}, "run_times": {"this_property": ["Our DFT code, r²SCAN single point with density of states (7 atoms, 500 k-points, 3,610-point k-mesh for the density of states, spin-polarised): 90 s on 16 vCPUs (AMD EPYC)."]}}